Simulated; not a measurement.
{"formula": "Nb4Mo3Ru", "space_group": "Pmmm", "property": "surface energy and work function", "of": {"face": "(0 1 1)", "terminations": ["NbRu, with NbMo at 1.02 Å beneath it as cut", "NbMo, with NbMo at 1.01 Å and NbMo at 2.02 Å beneath it as cut"]}, "method": {"name": "r²SCAN on a slab", "program": "dft", "known_error": "In our r²SCAN tests, work functions were 0.2 eV too low on average and up to 0.7 (37 faces of 16 crystals), and five elements' mean surface energies within 21% of measurement; compounds' are untested."}, "notes": ["The surface stress is rough: in our test on one face of a metal, it went from 0.8 to 1.9 N/m with the mesh and the thickness.", "The cut breaks 24.6 Nb–Mo (2.77 to 2.81 Å), 12.3 Nb–Nb (3.20 to 3.22 Å), 12.3 Nb–Ru (2.77 Å), 6.2 Mo–Mo (3.24 Å) and 6.2 Mo–Ru (3.18 Å) bonds per nm², for the two new faces together.", "The slab's two sides differ, so its energy and stress are their means, and any pair of numbers is in the order of the terminations.", "The slab is bare and stoichiometric. A learned potential (PET-OMat) chose its cut and starting positions, from which r²SCAN relaxed it, with its middle held. A reconstruction may have been missed, and no other thickness was tried."], "values": {"mean_surface_energy_J_per_m2": 3.07, "work_function_eV": [3.81, 3.76], "mean_tensile_surface_stress_averaged_over_directions_N_per_m": 2.3, "outer_atoms_move_out_from_slab_middle_A": [{"Nb": -0.17, "Ru": -0.28}, {"Mo": -0.22, "Nb": -0.17}]}, "structure": {"cell": {"a": 3.199, "b": 4.533, "c": 9.083}, "sites": [["Nb", "1a", 0, 0, 0], ["Nb", "1c", 0, 0, 0.5], ["Nb", "2r", 0, 0.5, 0.2515], ["Mo", "1f", 0.5, 0.5, 0], ["Mo", "2s", 0.5, 0, 0.2542], ["Ru", "1h", 0.5, 0.5, 0.5]], "relaxed_in": "r²SCAN", "starting_structure": "a calculated one from the Alexandria database", "slab": {"atoms": 24, "thickness_A": 12.2, "surface_cell": {"a": 3.2, "b": 10.15, "gamma": 90.0}}}, "ground_state": {"method": "r²SCAN", "program": "dft", "energy_above_hull_meV_per_atom": 3, "magnetic_order": "none"}, "notes_on_the_results": {"notes": ["Another cut of this face gives 3.13 J/m², as the mean of its two sides.", "Another cut of this face gives 3.15 J/m²."]}, "run_times": {"this_property": ["The learned potential PET-OMat, first guess at the structure, which DFT may not use (8 atoms): 9 s on 4 vCPUs (AMD EPYC).", "The learned potential PET-OMat, screening and relaxations of candidate slabs, 3 runs (at most 112 atoms): from 21 s (1 face) to 2.0 min (12 faces) on 16 vCPUs, summing to 2.9 min.", "r²SCAN relaxation in a fixed cell, 5 runs (cell with vacuum): from 30 s (16 atoms, 96 k-points, 4 steps) to 4.9 min (48 atoms, 24 k-points, 5 steps) on 16 vCPUs (Intel Xeon), summing to 11 min.", "r²SCAN single point, 10 runs: from 15 s (8 atoms, 1,530 k-points) to 2.7 min (48 atoms, 54 k-points, cell with vacuum) on 16 vCPUs, summing to 10 min.", "Together these used 6.5 vCPU-hours.", "These runs were for 5 cuts of its faces together."]}}